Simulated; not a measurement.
{"formula": "Au4Al", "space_group": "P2_13", "property": "electric field gradients and quadrupole couplings", "method": {"name": "r²SCAN", "program": "dft", "known_error": "These runs use's own PAW data, which differ from the ground state's."}, "notes": ["The gradients are for atoms at rest. Vzz is the tensor's principal value of largest size. A coupling is the size of eQVzz/h, for the isotope's tabulated quadrupole moment Q (Stone, IAEA, INDC(NDS)-0833, 2021). A site's number counts its element's sites in the structure's order.", "Spin–orbit coupling is left out, which can move the gradients at and beside Au. In our tests it moved some heavy elements' by next to nothing, and Bi's in Bi₂Se₃ by over half.", "The remaining notes are on the crystal's structure and ground state.", "The measured crystal that matches it was made under high pressure, and may be only metastable at normal pressure."], "caution": "Some of these results are doubtful; see the notes after them.", "structure": {"cell": {"a": 6.977}, "sites": [["Au", "4a", 0.0666, 0.0666, 0.0666], ["Au", "12b", 0.0346, 0.8628, 0.6984], ["Al", "4a", 0.6862, 0.6862, 0.6862]], "relaxed_in": "r²SCAN", "starting_structure": "a measured one from the Crystallography Open Database"}, "values": {"sites": {"Au1": {"Vzz_1e21_V_per_m2": 1.46, "asymmetry": 0.0, "Vzz_axis": "along ⟨111⟩", "isotope": "197Au", "quadrupole_coupling_size_MHz": 19.3, "highest_NQR_line_MHz": 9.66}, "Au2": {"Vzz_1e21_V_per_m2": 9.67, "asymmetry": 0.66, "Vzz_axis": "at 84° to its shortest bond (to Al)", "isotope": "197Au", "quadrupole_coupling_size_MHz": 128, "highest_NQR_line_MHz": 68.4}, "Al": {"Vzz_1e21_V_per_m2": 0.17, "asymmetry": 0.0, "isotope": "27Al", "quadrupole_coupling_size_MHz": 0.619, "highest_NQR_line_MHz": 0.186}}}, "ground_state": {"method": "r²SCAN", "program": "dft", "energy_above_hull_meV_per_atom": 0, "magnetic_order": "none"}, "notes_on_the_results": {"notes": ["At Au1, a coarser mesh of k-points changes the gradient by 6%.", "By Löwdin's projections in the DFT code, Au1's d orbitals hold 9.66 electrons, and dxy + dx²−y² − (dxz + dyz)/2 − dz² is −0.07, with z along the axis of Vzz; Au2's d orbitals hold 9.74 electrons, and dxy + dx²−y² − (dxz + dyz)/2 − dz² is −0.06, with z along the axis of Vzz. These counts move charge from anions to cations, so they compare only between sites with like neighbours, and to about 0.03 electron. A positive imbalance makes Vzz more positive, but uneven p orbitals, which aren't counted, often outweigh it.", "The gradient at Au1 and Au2 is less sure than the known error says. Those of linear gold(I) were 11 to 38% too small, and those of square-planar gold(III) up to 1.9 mm/s off, most of all where the measured one is near zero.", "At Al, a coarser mesh of k-points may change the gradient by up to a quarter, or by 0.04 × 10²¹ V/m² where it is small."]}, "run_times": {"this_property": ["r²SCAN single point with electric field gradients (20 atoms, 9×9×9 k-mesh): 76 s on 4 vCPUs (Intel Xeon).", "r²SCAN single point with electric field gradients on a coarser k-mesh as a check (20 atoms, 250 k-points): 86 s on 4 vCPUs (Intel Xeon).", "r²SCAN single point (20 atoms, 250 k-points): 50 s on 4 vCPUs (Intel Xeon).", "Together these used 14 vCPU-minutes."]}}